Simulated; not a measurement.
{"formula": "C12H16O5", "space_group": "P-1", "property": "Bader charges", "method": {"name": "r²SCAN+rVV10, with Bader's analysis of the density", "program": "our DFT code", "known_error": "In our tests on over 100 crystals, our DFT code's and VASP's mean charges of an element differed by 0.01 e in the median, and by about 0.3 e at most, in perchlorates, where our DFT code's match a calculation with all the electrons."}, "notes": ["Sites are numbered by element in the order of the structure's list, and are given only where an element's atoms differ by 0.05 e or more.", "A Bader charge is not an oxidation state: in a salt it's usually smaller, and in an alloy it also counts how the atoms share the space.", "Our own script averages the atoms' charges, and gives any maximum of the density on a bond between two like atoms of a non-metal or metalloid to those atoms.", "The remaining notes are on the crystal's structure and ground state.", "In a crystal of molecules, the gap in r²SCAN+rVV10 was typically 35 to 45% narrower than by G₀W₀ in our tests."], "structure": {"cell": {"a": 6.155, "b": 9.826, "c": 10.56, "alpha": 112.09, "beta": 95.37, "gamma": 103.15}, "sites": [["C", "2i", 0.002, 0.2931, 0.4149], ["C", "2i", 0.0054, 0.1824, 0.0638], ["C", "2i", 0.0389, 0.3318, 0.8837], ["C", "2i", 0.0581, 0.3013, 0.6369], ["C", "2i", 0.0571, 0.4094, 0.7849], ["C", "2i", 0.1734, 0.7381, 0.0987], ["C", "2i", 0.1634, 0.8258, 0.4457], ["C", "2i", 0.19, 0.8136, 0.0103], ["C", "2i", 0.2272, 0.7967, 0.5753], ["C", "2i", 0.2181, 0.2544, 0.0493], ["C", "2i", 0.2342, 0.3272, 0.9589], ["C", "2i", 0.3544, 0.9369, 0.7048], ["H", "2i", -0.0074, 0.122, 0.1312], ["H", "2i", 0.0083, 0.6346, 0.6409], ["H", "2i", 0.0854, 0.5424, 0.2203], ["H", "2i", 0.1047, 0.2166, 0.3687], ["H", "2i", 0.1357, 0.9388, 0.4775], ["H", "2i", 0.2136, 0.5038, 0.8211], ["H", "2i", 0.2554, 0.0192, 0.7342], ["H", "2i", 0.2972, 0.8222, 0.385], ["H", "2i", 0.3263, 0.732, 0.1538], ["H", "2i", 0.3568, 0.8686, -0.0008], ["H", "2i", 0.337, 0.5515, 0.6109], ["H", "2i", 0.3709, 0.2543, 0.1094], ["H", "2i", 0.392, 0.9048, 0.7907], ["H", "2i", 0.3998, 0.381, 0.9458], ["H", "2i", 0.5017, 0.3343, 0.6145], ["H", "2i", 0.5154, 0.9924, 0.6862], ["O", "2i", 0.1052, 0.3904, 0.5578], ["O", "2i", 0.224, 0.2209, 0.6327], ["O", "2i", 0.3673, 0.6938, 0.5287], ["O", "2i", 0.4466, 0.653, 0.6387], ["O", "2i", 0.4437, 0.3337, 0.698]], "relaxed_in": "r²SCAN+rVV10", "starting_structure": "a measured one from the Crystallography Open Database"}, "values": {"mean_charges_e": {"C": 0.13, "H": 0.12, "O": -0.72}, "charges_of_unlike_sites_e": {"C1": 0.45, "C2": -0.04, "C3": -0.02, "C4": 0.97, "C5": 0.03, "C6": -0.06, "C7": -0.03, "C8": -0.05, "C9": 0.47, "C10": -0.05, "C11": -0.04, "C12": -0.02, "H1": 0.04, "H2": 0.08, "H3": 0.04, "H4": 0.05, "H5": 0.07, "H6": 0.05, "H7": 0.05, "H8": 0.07, "H9": 0.07, "H10": 0.03, "H11": 0.63, "H12": 0.06, "H13": 0.03, "H14": 0.06, "H15": 0.63, "H16": 0.03, "O1": -1.12, "O2": -0.6, "O3": -0.61, "O4": -0.62, "O5": -0.63}, "mean_basin_volumes_Å3": {"C": 9.4, "H": 5.9, "O": 13.7}}, "ground_state": {"method": "r²SCAN+rVV10", "program": "our DFT code", "energy_above_hull_meV_per_atom": 338, "magnetic_order": "none"}, "notes_on_the_results": {"notes": ["The basins leave out 2% of the cell, where the density is under 0.001 electrons per bohr³.", "The remaining notes are on the crystal's structure and ground state.", "Its volume ends 5% smaller than in the measured structure from which it began. The calculation leaves out thermal and zero-point expansion."]}, "run_times": {"this_property": ["Our DFT code, r²SCAN+rVV10 single point with Bader charges (66 atoms, 96 k-points): 31 s on 16 vCPUs (AMD EPYC)."]}}